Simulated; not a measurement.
{"formula": "LaVO4", "space_group": "I4_1/a", "property": "band gap under pressure", "method": {"name": "r²SCAN, from cells of slightly less and more volume with the shape and atoms relaxed, at 0 K", "program": "dft", "known_error": "In our tests of r²SCAN on nine mostly stiff crystals without moments, the gap's dE/d ln V was on average 1.0 eV from the measured one and its dE/dP 7 meV per GPa, though a soft crystal's error per GPa can be many times that."}, "notes": ["The remaining notes are on the crystal's structure and ground state.", "In our tests on thirteen oxides of pentavalent V, the gap in r²SCAN was from 13% narrower than the measured one to 30% wider, and more often wider."], "caution": "Some of these results are doubtful; see the notes after them.", "structure": {"origin_choice": 2, "cell": {"a": 5.199, "c": 11.951}, "sites": [["La", "4a", 0, 0.25, 0.125], ["V", "4b", 0, 0.25, 0.625], ["O", "16f", 0.1269, 0.0022, 0.7025]], "relaxed_in": "r²SCAN", "starting_structure": "a guess, made by putting other elements into a known structure and scaling its cell"}, "values": {"gap_slope_with_pressure_meV_per_GPa": 4.9, "gap_slope_with_log_volume_eV": -0.66, "least_direct_gap_slope_with_log_volume_eV": -1.13, "hydrostatic_bulk_modulus_GPa": 135}, "measured": ["Measured on LaVO4 (P21/c): bulk modulus 106 GPa (equation of state)."], "ground_state": {"method": "r²SCAN", "program": "dft", "energy_above_hull_meV_per_atom": 18, "band_gap_eV": 3.51, "magnetic_order": "none"}, "notes_on_the_results": {"notes": ["With 2% less and more volume (steps of 0.02 in ln V), and the shape and atoms relaxed, the pressure changes by +2.82 and −2.58 GPa, which is a bulk modulus of 135 GPa. Each 1% of volume changes a by 0.30% and c by 0.39%.", "The r²SCAN gap changes by +14 meV when squeezed and by −13 meV when stretched, so dE/d ln V is −0.66 eV and dE/dP is 4.9 meV per GPa.", "The least direct gap changes by +23 meV when squeezed and by −22 meV when stretched, so its dE/d ln V is −1.13 eV and its dE/dP is 8.4 meV per GPa.", "A slope of under 1 eV in the volume is within the method's error, so even its sign is unsure.", "The remaining notes are on the crystal's structure and ground state.", "The crystal's relaxation began in space group C2/c with 12 atoms in the primitive cell, and ended within 0.03 Å of the higher symmetry of space group I4_1/a.", "The crystal lies 18 meV per atom above another structure of this formula, one from the Materials Project in space group I4_1/amd.", "Another structure of this formula, a measured one (COD 2300278) in space group P2_1/c, lies 8 meV per atom below the crystal."]}, "run_times": {"this_property": ["r²SCAN relaxation in a fixed cell, 5 runs (12 atoms, 245 k-points): from 6 s (1 step) to 13 s (2 steps) on 16 vCPUs (AMD EPYC), summing to 52 s.", "r²SCAN single point with band energies, 3 runs (12 atoms, 75 k-points, bands at 26 k-points): 10 to 12 s each on 4 vCPUs (AMD EPYC), summing to 34 s.", "Together these used 16 vCPU-minutes."]}}